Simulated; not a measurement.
{"formula": "CsI", "space_group": "Pm-3m", "property": "effective masses", "method": {"name": "r²SCAN+rVV10 without spin–orbit coupling or phonons, as the bare bands' conductivity masses, averaged over each edge's carriers at 300 K", "program": "The DFT code and BoltzTraP2 26.3.1", "known_error": "In our tests against HSE06 with spin–orbit coupling, r²SCAN's mean masses were 8% off for the electrons of 12 semiconductors and 13% off for the holes of nine, which were mostly too light."}, "notes": ["The distance to the next band is the least at one k-point, among the states within 0.1 eV of the edge.", "Spin–orbit coupling on its heavy atoms can change the masses markedly.", "The remaining notes are on the crystal's structure and ground state.", "The gap of a halide in r²SCAN+rVV10 is typically 25 to 35% too narrow, by our tests.", "With spin–orbit coupling a gap in r²SCAN+rVV10 is usually too narrow, so it needn't be nearer the real one than the gap without."], "caution": "Some of these results are doubtful; see the notes after them.", "values": {"electron_mass_mₑ": 0.55, "electron_density_of_states_mass_mₑ": 0.96, "effective_density_of_conduction_states_at_300_K_per_cm3": 2.4e+19, "conduction_bottom_at": "Γ", "distance_to_the_next_conduction_band_eV": 0.0, "hole_mass_mₑ": 1.2, "hole_density_of_states_mass_mₑ": 3.7, "effective_density_of_valence_states_at_300_K_per_cm3": 1.8e+20, "valence_top_at": "M", "distance_to_the_next_valence_band_eV": 0.0}, "measured": ["Measured: electron mass 0.96 m_e (CsCl type, polaron mass).", "Measured: electron mass 0.42 m_e (CsCl type, band mass, not polaron mass)."], "structure": {"cell": {"a": 4.536}, "sites": [["Cs", "1a", 0, 0, 0], ["I", "1b", 0.5, 0.5, 0.5]], "relaxed_in": "r²SCAN+rVV10", "starting_structure": "a measured one from the Crystallography Open Database"}, "ground_state": {"method": "r²SCAN+rVV10", "program": "dft", "energy_above_hull_meV_per_atom": 0, "magnetic_order": "none"}, "notes_on_the_results": {"notes": ["Two bands meet at the conduction bottom, to within 5 meV.", "With spin–orbit coupling the valence top is at Γ, so the holes' masses may differ from these.", "The remaining notes are on the crystal's structure and ground state.", "Only estimates put some other structures of this formula higher, so one may still be lower. They rest partly on stored DFT results in the DFT code's r²SCAN, shifted by a fit to the scale of the DFT code's r²SCAN+rVV10, and partly on a structure that a learned potential relaxed, and DFT didn't."]}, "run_times": {"this_property": ["r²SCAN+rVV10 single point with band energies, 6 runs (2 atoms, 5×5×5 k-mesh): from 5 s (bands at 169 k-points) to 8 s (bands at 237 k-points) on 4 vCPUs (AMD EPYC), summing to 38 s.", "BoltzTraP2, band interpolation and Boltzmann transport (2 atoms, 6 bands, 436 irreducible k-points): 39 s on 4 vCPUs (AMD EPYC).", "Together these used 5.1 vCPU-minutes."]}}